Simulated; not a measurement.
{"formula": "Zr2S", "space_group": "Pnnm", "property": "lattice thermal conductivity", "of": {"temperature_K": 600}, "method": {"name": "the phonons' Boltzmann equation with three-phonon, four-phonon and isotope scattering but none by electrons, and wave-like tunnelling between branches, on forces from r²SCAN", "program": "The DFT code, phono3py 4.13 and FourPhonon 1.3, with our own scripts for the force constants", "known_error": "In our test on six metals, against the lattice's part in published calculations that have the electrons' scattering, three came within 15% and three were about 2 to 4 times too high, and four carbides and nitrides that we checked for their high values were 4 to 9 times too high."}, "notes": ["The conductivity is a mean over directions, for the perfect lattice as it is at 0 K, whether or not that survives to this temperature.", "The force constants were fitted to the forces in 40 randomly displaced supercells, without the long-range forces of Born charges, which need a gap.", "In r²SCAN the crystal has no gap, or one of under 0.1 eV. Heat that electrons carry, which is most of a good metal's, is left out, and so is their scattering of phonons. In our test, InAs, InSb and black phosphorus, whose calculated gaps are under 0.1 eV, came within 13% of their measured conductivities. Cu, TiC and θ-TaN came within 15% of the lattice's part in published calculations that have that scattering, but W was 4 times as high. Al was about 2 to 3.5 times as high as published even without it. TiN, HfN, TaC and NbC, which were checked for their high values, were 4 to 9 times as high as published lattice parts.", "The strongest bonds set the cubic forces' share, which says little of a loosely held atom.", "The carriers' medians are weighted by the heat that each mode carries, and that of the free path needn't be the product of the other two. These medians follow whichever modes still carry the heat, so more scattering can raise them.", "The carriers' speed along a direction is only its part that way, and the figures that name no direction are of the mean.", "Branches are counted from the lowest at each wavevector.", "The phonons' mesh has 117 wavevectors, and a listed mode's share of the heat is that of all its equivalent wavevectors together. The modes nearest Γ also stand for the longer waves that the mesh misses, so their shares, and those of the lowest frequencies, depend on the mesh.", "Tunnelling between branches is in the conductivity, and is left out of the shares of the heat and of the medians.", "The grains' walls are taken to scatter every phonon. The values by axis within one grain have the bulk crystal's tunnelling.", "An element's sites are numbered in the order in which the structure lists them.", "The heat capacity and the diffusivity too are the vibrations' alone.", "The supercells' electrons are smeared by 0.2 eV, which weakens any anomaly that comes from the Fermi surface.", "Wavevectors q are in the reciprocal axes of the conventional cell."], "caution": "Some of these results are doubtful; see the notes after them.", "values": {"conductivity_W_per_m_K": 3.8, "conductivity_by_axis_W_per_m_K": {"a": 3.0, "b": 2.4, "c": 6.0}, "isotopically_pure_conductivity_W_per_m_K": 3.9, "conductivity_in_100_nm_grains_W_per_m_K": 2.8, "conductivity_by_axis_within_one_100_nm_grain_W_per_m_K": {"a": 2.1, "b": 1.9, "c": 4.5}, "frequency_below_which_heat_is_carried_in_100_nm_grains_cm-1": {"50%": 80, "90%": 143}, "percent_of_heat_by_the_lowest_three_branches_in_100_nm_grains": 35, "lattice_thermal_diffusivity_mm2_per_s": 1.8, "isochoric_heat_capacity_MJ_per_m3_K": 2.17, "heat_carriers": {"median_free_path_nm": 28, "median_speed_km_per_s": 3.0, "median_lifetime_ps": 9.4, "percent_of_heat_capacity_that_carries_half_the_heat": 0.86}, "heat_carriers_along_the_best_direction": {"median_speed_km_per_s": 2.4, "median_lifetime_ps": 6.6, "percent_of_heat_capacity_that_carries_half_the_heat": 0.95}, "heat_carriers_along_the_worst_direction": {"median_speed_km_per_s": 2.0, "median_lifetime_ps": 9.7, "percent_of_heat_capacity_that_carries_half_the_heat": 0.34}, "frequency_below_which_heat_is_carried_cm-1": {"50%": 69, "90%": 131}, "percent_of_heat_by_frequency_cm-1": {"0 to 40": 17, "40 to 60": 24, "60 to 80": 21, "80 to 100": 13, "100 to 120": 11, "120 to 140": 7, "140 to 160": 4, "over 160": 4}, "percent_of_heat_by_branch": {"1": 17, "2": 13, "3": 12, "4": 10, "5": 11, "6": 5, "7 to 108": 33}, "modes_that_carry_the_most_heat": [{"branch": 3, "at": "q = (0, 0, 1/13)", "equivalent_wavevectors": 2, "frequency_cm-1": 42, "speed_km_per_s": 5.6, "lifetime_ps": 44, "percent_of_heat": 6.9}, {"branch": 4, "at": "q = (1/3, 0, 0)", "equivalent_wavevectors": 2, "frequency_cm-1": 53, "speed_km_per_s": 5.6, "lifetime_ps": 22, "percent_of_heat": 5.0}, {"branch": 5, "at": "q = (1/3, 0, 1/13)", "equivalent_wavevectors": 4, "frequency_cm-1": 69, "speed_km_per_s": 5.4, "lifetime_ps": 15, "percent_of_heat": 4.7}, {"branch": 5, "at": "q = (0, 1/3, 1/13)", "equivalent_wavevectors": 4, "frequency_cm-1": 64, "speed_km_per_s": 5.9, "lifetime_ps": 9.7, "percent_of_heat": 3.2}, {"branch": 2, "at": "q = (1/3, 1/3, 1/13)", "equivalent_wavevectors": 8, "frequency_cm-1": 48, "speed_km_per_s": 3.4, "lifetime_ps": 13, "percent_of_heat": 2.7}, {"branch": 1, "at": "q = (1/3, 1/3, 0)", "equivalent_wavevectors": 4, "frequency_cm-1": 40, "speed_km_per_s": 3.4, "lifetime_ps": 19, "percent_of_heat": 2.3}, {"branch": 1, "at": "q = (0, 1/3, 1/13)", "equivalent_wavevectors": 4, "frequency_cm-1": 29, "speed_km_per_s": 2.8, "lifetime_ps": 28, "percent_of_heat": 2.0}, {"branch": 6, "at": "q = (1/3, 1/3, 0)", "equivalent_wavevectors": 4, "frequency_cm-1": 63, "speed_km_per_s": 4.1, "lifetime_ps": 11, "percent_of_heat": 1.9}], "heat_capacity_weighted_anharmonic_linewidth_percent_of_frequency": 1.5, "cubic_forces_at_classical_thermal_displacements_percent_of_harmonic": 20, "four_phonon_percent_of_heat_carrying_phonons_scattering": 4, "tunnelling_percent_of_conductivity": 10}, "structure": {"cell": {"a": 12.366, "b": 15.341, "c": 3.542}, "sites": [["Zr", "4g", 0.0335, 0.1095, 0], ["Zr", "4g", 0.0863, 0.5817, 0], ["Zr", "4g", 0.2981, 0.7043, 0], ["Zr", "4g", 0.3438, 0.475, 0], ["Zr", "4g", 0.3745, 0.9191, 0], ["Zr", "4g", 0.4247, 0.2511, 0], ["S", "4g", 0.0772, 0.2907, 0], ["S", "4g", 0.1808, 0.8483, 0], ["S", "4g", 0.2531, 0.0792, 0]], "relaxed_in": "r²SCAN", "starting_structure": "a calculated one from the Materials Project"}, "ground_state": {"method": "r²SCAN", "program": "dft", "energy_above_hull_meV_per_atom": 0, "magnetic_order": "none"}, "notes_on_the_results": {"notes": ["Its phonons live so long that scattering by electrons, which is left out, may well dominate. So the conductivity may be several times too high, and fall too fast with temperature.", "The conductivity would be 4% higher without four-phonon scattering, and unchanged in the relaxation-time approximation.", "Our own correction for the longest sound waves, which phono3py's mesh samples poorly, gives 15% of the conductivity.", "Tunnelling isn't calculated again for the mean values without four-phonon scattering, with one isotope of each element and in grains, but is held at 0.38 W/(m K).", "By the fitted force constants, the lowest optical mode at Γ is 53 cm⁻¹, moving the atoms mostly along a, with 82% of its kinetic energy on Zr (28% on Zr3 and 26% on Zr6) and 18% on S; and the lowest mode of the waves that double the cell, at q = (0, 1/2, 0), is 31 cm⁻¹, moving the atoms mostly along a, with 85% of its kinetic energy on Zr (17% on Zr6 and 16% on Zr3) and 15% on S. Under 40 cm⁻¹ the fit can be off by tens of cm⁻¹, and can hide a weak instability.", "A separate calculation of its harmonic spectrum, by frozen waves, found no imaginary mode at its own wavevectors."]}, "run_times": {"this_property": ["Drawing of randomly displaced supercells: 3 s on 4 vCPUs (Intel Xeon).", "r²SCAN single point, 44 runs: from 82 s (108 atoms, 12 k-points) to 7.2 min (180 atoms, 18 k-points) on 16 vCPUs, summing to 1.7 h.", "phono3py and FourPhonon, phonon Boltzmann transport with three-phonon scattering and randomly sampled four-phonon processes, after a fit of force constants to given forces (36 atoms, 117 three-phonon q-points): 6.2 min on 16 vCPUs (Intel Xeon).", "Together these used 29 vCPU-hours."]}}